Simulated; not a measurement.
{"formula": "InN", "space_group": "P6_3mc", "property": "doping limits", "method": {"name": "r²SCAN supercells of the charged native defects, at one k-point, corrected for their size, and set against HSE06's band edges, with the energies of some that come near setting a limit from a larger supercell of 140 atoms", "program": "VASP 6.6.1, with our DFT code for the band edges and the permittivity, and pydefect 0.10.1 for the correction", "known_error": "Where two crystals' limits differed by 0.75 eV or more, the one with the lower value had reached the higher measured carrier density in 26 of 26 p-type pairs, mostly against three oxides, and 36 of 47 n-type ones, and in wide gaps the limits can be too hopeful by 0.7 eV or more."}, "notes": ["A limit is the Fermi level at which the first of these native defects costs nothing, and says nothing of whether a dopant dissolves or is shallow."], "caution": "The crystal's structure or ground state is in some doubt; see the notes after the results.", "structure": {"cell": {"a": 3.548, "c": 5.722}, "sites": [["In", "2b", "1/3", "2/3", 0], ["N", "2b", "1/3", "2/3", 0.3794]], "relaxed_in": "r²SCAN", "starting_structure": "a measured one from the Crystallography Open Database"}, "values": {"host_band_gap_eV": 0.67, "p_type_limit_above_valence_band_eV": 0.07, "n_type_limit_below_conduction_band_eV": -2.86, "growth_for_these_limits": "the one that needs the least gas"}, "ground_state": {"method": "r²SCAN", "program": "our DFT code", "energy_above_hull_meV_per_atom": 0, "magnetic_order": "none"}, "notes_on_the_results": {"notes": ["The limits are from vacancies of In and N; interstitial In and N; the antisites N on In and In on N. Net charges are in brackets, with any spin. With its electrons paired, each is taken at its usual charges, or, if it has none, at growing charges of both signs, up to one that is too great for it, and beyond 4 only as far as its ions' full charges lead. Unpaired electrons are tried where one of those states has a level for them. A listed state needn't be the defect's stable one anywhere in the gap, and at a high charge may include carriers that the host traps beside it. The supercell has 72 atoms, and its images lie 10.6 Å apart. There, at one mean-value k-point, away from Γ, VASP relaxed 71 defect structures with PBEsol, and then, with r²SCAN, each defect's best at each charge that it held. A relaxation stops, often at its first step in the second functional, once it is predicted to gain under 4 meV more in the first or 8 meV in the second, and that gain is counted. One that runs out of steps may have up to 50 meV left. The size correction (after Kumagai and Oba) uses a static permittivity of 13.3 to 15.8 by axis, from our DFT code's perturbation theory with r²SCAN. That functional gives this crystal a direct gap of only 0.07 eV, so the permittivity is a rough one, from a coarse k-mesh that avoids the points of high symmetry.", "Aligned by the mean electrostatic potential, HSE06's valence-band top lies 0.47 eV below r²SCAN's, and its conduction-band bottom 0.12 eV above r²SCAN's, whose gap is 0.08 eV with the supercell's settings. The chemical potentials are bounded by the crystal's competing phases, calculated in our DFT code with r²SCAN at 0 K, and by N₂ at 1000 K and 1 bar, with free energies from CODATA and the NIST-JANAF tables. Any lower form of its own formula is ignored.", "With r²SCAN, VASP also relaxed the defects that come within 0.2 eV of setting a limit in a larger supercell, of 140 atoms whose images lie 13.6 Å apart, and corrected them likewise. That changed their energies by +0.11 eV for the N vacancy (+), +0.02 eV for In on N (4+) and −0.27 eV for the In vacancy (3−). The results include those changes, while the structures and the other defects' energies are the first cell's. The first cell alone gave a p-type limit of 0.18 eV and an n-type limit of −2.95 eV. In our tests, doubling the cell once more moved such defects' pinning levels by 0.03 eV on average, either way, and by 0.16 at most.", "p-type limit: 0.07 eV, counted from the valence-band top into the gap. With the Fermi level there, the N vacancy (+) costs nothing. By HSE06's edges that is too near the edge to tell whether p-type doping is hindered. This is with chemical potentials, counted from the elements at 0 K, of 0.00 eV for In and −0.20 eV for N, in equilibrium with elemental In. By these energies the crystal can't form from N₂ at 1000 K and 1 bar (−1.03 eV for N), so the growth that needs the least of that gas is taken, whether or not it is the best. For p-type doping it is usually the worst.", "In that growth, with the Fermi level at the valence-band top, the formation energies, in the order in which the donors would pin it, are −0.07 eV for the N vacancy (+), 0.50 eV for In on N (4+), 1.09 eV for interstitial In (3+), 1.48 eV for In on N (3+, spin 1/2), 1.56 eV for interstitial N (3+), 1.61 eV for interstitial N (2+, spin 1/2), 2.60 eV for In on N (2+), 4.35 eV for N on In (3+, spin 1/2), 2.30 eV for interstitial N (+, spin 1), 4.62 eV for N on In (2+) and 5.85 eV for N on In (+, spin 1/2). Around the N vacancy (+), its 4 nearest In (at first 2.16 Å away) move by under 0.05 Å on average.", "n-type limit: −2.86 eV, counted from the conduction-band bottom into the gap, and so inside the band. Only with the Fermi level there would the In vacancy (3−) cost nothing. This is in the same growth.", "In that growth, with the Fermi level at the conduction-band bottom, the formation energies, in the order in which the acceptors would pin it, are 8.58 eV for the In vacancy (3−), 10.08 eV for interstitial N (3−), 7.62 eV for the In vacancy (2−, spin 1/2), 8.17 eV for interstitial N (2−, spin 1/2), 8.31 eV for In on N (2−), 5.38 eV for interstitial N (−), 6.60 eV for In on N (−, spin 1/2) and 8.15 eV for N on In (−, spin 1/2). Where a defect costs more at a greater charge, by these energies it never takes that charge with the Fermi level in the gap. Around the In vacancy (3−), its 4 nearest N (at first 2.16 Å away) move about 0.15 Å outwards.", "The N vacancy (3+), the N vacancy (2+), N on In (4+), In on N (6+) and In on N (5+) are left out, since each doesn't hold that charge here, and takes electrons from the valence band or from distant atoms. Interstitial In (+), the N vacancy (3−), the N vacancy (−), the N vacancy (2−), N on In (2−), N on In (4−), N on In (3−), In on N (4−) and In on N (3−) are left out, since each doesn't hold that charge here, and gives electrons to the conduction band or to distant atoms. Whether a defect holds a charge was tested only in PBEsol or r²SCAN, so a state that is left out might be held with the Fermi level between r²SCAN's band edge and HSE06's. Both limits lie beyond r²SCAN's own band edges, so such a state could pin the Fermi level sooner. A hole or an electron in a wide orbital that is made of a band's own states is taken to move with that band's edge from r²SCAN to HSE06. The formation energies above include that change, which is 0.12 eV for N on In (+, spin 1/2), 0.24 eV for In on N (2+), 0.12 eV for In on N (3+, spin 1/2), 0.12 eV for N on In (−, spin 1/2), 0.24 eV for In on N (2−) and 0.24 eV for In on N (−, spin 1/2). Far inside a band, a charge state that wasn't calculated can form first. So may one that the defect doesn't hold at the band's edge. Such a limit can therefore be too hopeful, by up to about 1 eV.", "The remaining notes are on the crystal's structure and ground state.", "In r²SCAN, a gap as narrow as this crystal's is often half the real one, or less."]}, "run_times": {"this_property": ["Our DFT code, r²SCAN single point, 2 runs (4 atoms): 3 s (196 k-points) and 9 s (4,332 k-points) on 4 vCPUs (AMD EPYC).", "Our DFT code, HSE06 single point with band energies, 2 runs (4 atoms, 320 k-points): 15 s (bands at 1 k-point) and 22 s (bands at 3 k-points) on 16 vCPUs (AMD EPYC).", "Our DFT code, r²SCAN single point with band energies (4 atoms, 320 k-points, bands at 4 k-points): 4 s on 4 vCPUs (AMD EPYC).", "Our DFT code, r²SCAN DFPT permittivity and Born charges with their ground state (4 atoms, 144 k-points): 38 s on 4 vCPUs (AMD EPYC).", "Our DFT code, r²SCAN DFPT Γ-point phonons with their ground state (4 atoms, 144 k-points): 2.7 min on 4 vCPUs (AMD EPYC).", "pydefect, finite-size charge corrections, 95 runs: 2 to 4 s each on 4 vCPUs, summing to 3.4 min.", "Its runs, timed or not, include those on the perfect crystal, and any on an element, but not those behind its hull of competing phases."]}}